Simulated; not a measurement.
{"subject": "Diffusion of one W adatom on Cu(100) under 1.5% of biaxial compression", "series": ["Adatoms on Cu(100) under 1.5% of biaxial compression, in which the adatom changes", "W adatoms on Cu(100), under strain, in which the biaxial strain changes"], "substrate": "The cell has Cu₈₀ and one adatom, in 9.92 × 9.92 Å at 90°, and is 22.6 Å high. It was cut from the fcc crystal (a = 3.561 Å in r²SCAN+rVV10), with close-packed rows along x, and its lowest 32 atoms are held. The clean slab was relaxed in each semilocal method, also from one random shake, which found nothing lower by over 0.02 eV. No other reconstruction was tried, whatever the real face does.", "method": {"r²SCAN+rVV10": "Plane-wave PAW in the DFT code, with a cutoff of 450 eV (the middle of a smooth one), 3 × 3 k-points centred on Γ, Gaussian smearing of 0.15 eV extrapolated to zero, and a dipole correction. Spin is collinear, with a free moment. Each site and saddle is converged to 0.03 eV/Å on DFT's own forces, and each saddle's DFT curvature along its path is negative or nearly zero, unless a doubt says otherwise. Forces had an SCF tolerance of 1e-6 eV an atom, which is looser than the default. Each energy had the default, and the program's search for lower electronic states.", "PBEsol": "Converged in the same way at its own lattice constant (+0.1%), with a cutoff of 420 eV. Its points began at r²SCAN+rVV10's, and it had no search of its own for other sites or paths.", "RPBE": "Converged in the same way at its own lattice constant (+3.2%), with a cutoff of 420 eV. Its points began at r²SCAN+rVV10's, and it had no search of its own for other sites or paths.", "search": "The learned potential PET-MAD-S v1.6.0 and then PET-OMat-S v1.0.0, corrected to this case's 24 r²SCAN+rVV10 points, proposed the structures. From 3 unlike places it found 1 site and traced 1 path between sites, and 2 exchanges with one surface atom, of which DFT followed the lowest if it came within about 0.6 eV of the hops. Every energy here is DFT's, but which sites a saddle joins, and the stability of each point in other directions, rest on that corrected potential.", "left_out": "The energies have no zero-point or thermal part, and no spin–orbit coupling. The cell is neutral, and the surface has no defects but those named."}, "known_errors": ["No measurement on a strained, capped, alloyed or partly covered metal was compared. Against 87 measured barriers on flat faces, mostly of metals, r²SCAN+rVV10's median error is 26% (0.08 eV), more often too high than too low, which misses our mark of 20%. Between cases that share an adatom or a substrate and differ by over 0.1 eV, it has the right order in 169 of 186 pairs, with a mean error of 47% of the mean difference. The measurements have errors too, and those of different laboratories sometimes differ severalfold. On the 67 that all three have, the median errors are 25% in r²SCAN+rVV10, 26% in PBEsol and 19% in RPBE.", "Against 26 measured adsorption energies of metal atoms, nearly all on metals, r²SCAN+rVV10's median error is 26% (0.53 eV; always guessing the measured median gives 15%), and it binds too strongly in 21. That misses our mark of 10%.", "A harder search from other starts, begun on another potential, was made for 24 random cases of this sort. It changed none of 31 barriers by over 0.03 eV, and 2 more had a value in only one of the searches. Rearranged structures are only met by chance, and it met one over 0.1 eV below the usual search's lowest in 1 of those cases. In one its lowest site was 1.6 eV (20%) higher.", "In 15 random cases on flat metals, two more layers with a finer k-mesh and more vacuum changed barriers by a mean of 0.01 eV (2% of their mean size) and at most 0.03 eV, and adsorption energies by a mean of 0.04 eV (1% or less of their mean size) and at most 0.14 eV. In 1 case the larger cell gave no barrier. In one more the two cells' lowest sites were unlike structures, 2.8 eV apart.", "In 11 random cases on flat metals, a wider cell changed barriers by a mean of 0.01 eV (3% of their mean size) and at most 0.07 eV, and adsorption energies by a mean of 0.04 eV (1% of their mean size) and at most 0.11 eV. In one more the two cells' lowest sites were unlike structures, 1.1 eV apart."], "meanings": "An adsorption energy is from the clean slab and the free atom, and is negative where the atom binds. A barrier for hopping is the highest saddle on the lowest route that was found from the adatom's lowest site to a copy of it, less that site's energy. A structure counts as rearranged, and not as a site, if an atom of the slab has left its place, or if the adatom lies over 2 Å below where it would touch the slab from above (by covalent radii). In an exchange the adatom takes a surface atom's place, and that atom becomes the adatom. Its barrier also counts from the lowest site.", "energies_eV": {"barrier for hopping, in the easiest direction": {"r²SCAN+rVV10": 0.634, "PBEsol": 0.809, "RPBE": 0.635}, "barrier for exchange with a surface atom": {"r²SCAN+rVV10": 0.863, "PBEsol": 0.719, "RPBE": 0.658}, "adsorption energy": {"r²SCAN+rVV10": -3.524, "PBEsol": -4.135, "RPBE": -2.969}, "energy after an exchange, from the adatom's lowest site": {"r²SCAN+rVV10": -1.319}}, "agreement_between_methods": ["The barrier for hopping spans 0.175 eV among these 3 methods, or 25% of their mean size.", "The adsorption energy spans 1.166 eV among these 3 methods, or 33% of their mean size.", "Of the easiest hop and exchange, the easiest hop is lower in r²SCAN+rVV10 and RPBE, while exchange is lower in PBEsol.", "They agree on the sign of each energy that more than one of them gives."], "rates_per_second": {"about": "At 25, 100, 250 and 400 °C, for crossing one copy of that saddle from the site that its barrier counts from, by transition-state theory with no tunnelling or recrossing. Every method takes r²SCAN+rVV10's prefactors, which treat the adatom alone, on a held slab, as a quantum harmonic oscillator. The prefactors haven't been checked against measurements, and an error of 0.1 eV in a barrier changes a rate 49-fold at 25 °C and 5.6-fold at 400 °C.", "hopping, in the easiest direction": {"prefactor": "2.5e12, 2.4e12, 2.4e12, 2.4e12 (from vibrations of 2.4, 2.4 and 3.2 THz at the site, and 2.2 and 3.4 THz across the saddle)", "r²SCAN+rVV10": "4.7e1, 6.7e3, 1.9e6, 4.4e7", "PBEsol": "5.2e-2, 2.9e1, 3.9e4, 2.1e6", "RPBE": "4.5e1, 6.5e3, 1.9e6, 4.3e7", "fastest_over_slowest": "9.1e2, 2.3e2, 49, 20"}, "exchange with a surface atom": {"prefactor": "2.5e12, 2.4e12, 2.4e12, 2.4e12 (assumed to be that for hopping in the easiest direction, so these rates may be tenfold off or more)", "r²SCAN+rVV10": "6.3e-3, 5.4e0, 1.2e4, 8.4e5", "PBEsol": "1.7e0, 4.8e2, 2.9e5, 1.0e7", "RPBE": "1.8e1, 3.2e3, 1.1e6, 2.9e7", "fastest_over_slowest": "2.9e3, 5.9e2, 94, 34"}}, "routes_in_r²SCAN+rVV10": {"barrier for hopping, in the easiest direction": "Routes of this height span the whole plane. On the corrected potential one of them has 1 move, of 2.5 Å, and advances by (0.0, 2.5) Å.", "barrier for exchange with a surface atom": "On the corrected potential the Cu atom that is pushed out ends 3.6 Å from where the adatom was."}, "sites_and_saddles_in_r²SCAN+rVV10": {"lowest site": {"place": "a fourfold hollow", "nearest_neighbours_A": "4 Cu at 2.50", "height_over_the_clean_slab's_outermost_atom_A": 1.78, "most_displaced_atom_of_the_slab": "Cu, by 0.06 Å", "adatom's_Bader_charge_e": 0.26, "adatom's_Hirshfeld_moment_muB": 3.31, "cell's_moment_muB": 3.99, "change_in_the_work_function_eV": -0.33, "atoms_around_the_adatom_A": "W 0.00 0.00 0.00; Cu 1.27 1.27 -1.74; Cu 1.27 -1.27 -1.74; Cu -1.27 1.27 -1.74; Cu -1.27 -1.27 -1.73; Cu 0.00 0.00 -3.55"}, "saddle of the hop": {"energy_over_the_lowest_site_eV": 0.634, "place": "a bridge", "nearest_neighbours_A": "2 Cu at 2.41", "height_over_the_clean_slab's_outermost_atom_A": 1.92, "most_displaced_atom_of_the_slab": "Cu, by 0.13 Å", "adatom's_Bader_charge_e": 0.23, "adatom's_Hirshfeld_moment_muB": 3.85, "cell's_moment_muB": 4.34, "change_in_the_work_function_eV": -0.38, "adatom's_rough_share_of_the_motion_along_the_path": 0.91, "atoms_around_the_adatom_A": "W 0.00 0.00 0.00; Cu -1.32 0.00 -2.02; Cu 1.32 0.00 -2.02; Cu -1.23 2.43 -1.84; Cu -1.23 -2.43 -1.84; Cu 1.23 -2.43 -1.84; Cu 1.23 2.43 -1.84; Cu 0.00 1.25 -3.73; Cu 0.00 -1.25 -3.73; Cu -3.73 0.00 -1.93"}, "saddle of the exchange": {"energy_over_the_lowest_site_eV": 0.863, "nearest_neighbours_A": "3 Cu at 2.40, 1 Cu at 2.54", "height_over_the_clean_slab's_outermost_atom_A": 1.36, "most_displaced_atom_of_the_slab": "Cu, by 1.48 Å, with its neighbours 2 Cu at 2.27, 1 W at 2.40, 1 Cu at 2.50 Å", "adatom's_Bader_charge_e": 0.39, "adatom's_Hirshfeld_moment_muB": 2.62, "cell's_moment_muB": 3.15, "change_in_the_work_function_eV": -0.08, "adatom's_rough_share_of_the_motion_along_the_path": 0.25, "atoms_around_the_adatom_A": "W 0.00 0.00 0.00; Cu 1.70 -1.02 -1.37; Cu -1.02 1.70 -1.37; Cu -1.68 -1.68 -0.38; Cu 1.54 1.54 -1.31; Cu 0.27 0.28 -3.03; Cu 0.38 -2.17 -3.11; Cu -2.17 0.38 -3.11; Cu -0.76 -3.51 -1.37; Cu -3.51 -0.76 -1.37; Cu 1.66 -3.44 -1.36; Cu -3.44 1.67 -1.36"}, "end of the exchange": {"energy_over_the_lowest_site_eV": -1.319, "nearest_neighbours_A": "1 Cu at 2.47, 2 Cu at 2.51, 2 Cu at 2.56, 3 Cu at 2.59, 1 Cu at 2.61", "height_over_the_clean_slab's_outermost_atom_A": 0.14, "most_displaced_atom_of_the_slab": "Cu, by 2.53 Å, with its neighbours 1 Cu at 2.42, 2 Cu at 2.44, 1 W at 2.47 Å", "place": "in the place of the atom that it pushed out", "adatom's_Bader_charge_e": 0.54, "adatom's_Hirshfeld_moment_muB": 1.01, "cell's_moment_muB": 1.53, "change_in_the_work_function_eV": -0.1, "atoms_around_the_adatom_A": "W 0.00 0.00 0.00; Cu -1.33 -1.33 1.60; Cu -0.04 2.51 -0.13; Cu 2.51 -0.04 -0.13; Cu -0.03 -2.56 -0.06; Cu -2.56 -0.04 -0.06; Cu 1.21 -1.28 -1.90; Cu -1.27 1.21 -1.90; Cu 1.22 1.22 -1.93; Cu -1.26 -1.26 -1.90; Cu 2.41 2.41 -0.11; Cu -2.50 2.42 -0.10; Cu 2.43 -2.50 -0.10; Cu -2.54 -2.54 -0.10; Cu -0.03 -0.03 -3.73"}}, "clean_surface": {"work_function_eV": {"r²SCAN+rVV10": 4.64, "PBEsol": 4.67, "RPBE": 4.32}, "top_layer's_d_band_centre_from_the_Fermi_level_eV": {"r²SCAN+rVV10": {"Cu": -2.54}}}, "free_atom": {"moment_muB": {"r²SCAN+rVV10": 6.0, "PBEsol": 6.0, "RPBE": 6.0}, "note": "Each is that method's lowest state, while the real atom has 4 unpaired electrons (by ASE's table)."}, "notes_on_the_results": {"doubts": ["The methods give the adatom unlike spins at its lowest site, with 3.3 μB in r²SCAN+rVV10, 2.1 μB in PBEsol and 3.1 μB in RPBE."]}, "run_times": ["r²SCAN+rVV10 relaxation of a bulk metal in the DFT code (1 atoms): 8 s on 8 vCPUs (AMD EPYC).", "r²SCAN+rVV10 relaxation of a clean slab (80 atoms): 369 s on 16 vCPUs (AMD EPYC).", "search for sites and paths on the learned potential PET-MAD-S v1.6.0 (81 atoms): 260 s on 8 vCPUs (AMD EPYC).", "r²SCAN+rVV10 single points that steer the search in the DFT code, 5 runs (81 atoms): 163 to 636 s each on 16 vCPUs (AMD EPYC, Intel Xeon, Intel Xeon 6975P-C).", "search for sites and paths on the learned potential PET-OMat-S v1.0.0, corrected to the DFT points so far, 4 runs (81 atoms): 104 to 445 s each on 8 vCPUs (AMD EPYC, Intel Xeon).", "r²SCAN+rVV10 points that settle a minimum, and its search for lower states, in the DFT code, 2 runs (81 atoms): 363 to 853 s each on 16 vCPUs (AMD EPYC, AMD EPYC 9755).", "r²SCAN+rVV10 points that settle a saddle, and its search for lower states, in the DFT code, 3 runs (81 atoms): 764 to 1,081 s each on 16 vCPUs (AMD EPYC, Intel Xeon).", "r²SCAN+rVV10 single point of a clean slab, with the search for lower states, in the DFT code (80 atoms): 516 s on 16 vCPUs (AMD EPYC).", "r²SCAN+rVV10 states of a free atom in the DFT code (1 atoms): 31 s on 8 vCPUs (AMD EPYC).", "r²SCAN+rVV10 single points for the adatom's vibrations in the DFT code, 2 runs (81 atoms): 702 to 716 s each on 16 vCPUs (AMD EPYC, Intel Xeon).", "PBEsol relaxation of a bulk metal in the DFT code (1 atoms): 7 s on 8 vCPUs (AMD EPYC).", "PBEsol relaxation of a clean slab, 2 runs (80 atoms): 28 to 242 s each on 16 vCPUs (AMD EPYC).", "PBEsol single point of a clean slab, with the search for lower states, in the DFT code (80 atoms): 342 s on 16 vCPUs (AMD EPYC).", "PBEsol states of a free atom in the DFT code (1 atoms): 13 s on 8 vCPUs (AMD EPYC).", "PBEsol points that settle a minimum, and its search for lower states, in the DFT code (81 atoms): 816 s on 16 vCPUs (Intel Xeon).", "PBEsol points that settle a saddle, and its search for lower states, in the DFT code, 2 runs (81 atoms): 458 to 502 s each on 16 vCPUs (AMD EPYC, Intel Xeon).", "RPBE relaxation of a bulk metal in the DFT code (1 atoms): 6 s on 8 vCPUs (AMD EPYC).", "RPBE relaxation of a clean slab, 2 runs (80 atoms): 22 to 337 s each on 16 vCPUs (AMD EPYC).", "RPBE single point of a clean slab, with the search for lower states, in the DFT code (80 atoms): 310 s on 16 vCPUs (AMD EPYC).", "RPBE states of a free atom in the DFT code (1 atoms): 13 s on 8 vCPUs (AMD EPYC).", "RPBE points that settle a minimum, and its search for lower states, in the DFT code (81 atoms): 480 s on 16 vCPUs (AMD EPYC).", "RPBE points that settle a saddle, and its search for lower states, in the DFT code, 2 runs (81 atoms): 708 to 870 s each on 16 vCPUs (Intel Xeon)."]}